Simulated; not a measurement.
{"formula": "Zr2Cu5Al", "space_group": "Pbam", "property": "orbital make-up of the electronic states", "method": {"name": "r²SCAN, with Löwdin's projections of the states", "program": "our DFT code", "known_error": "In our tests on 61 crystals, our DFT code and VASP agreed within 0.05 eV on a centre and 1 point on a share nine times in ten, but another choice of orbitals often changes a share by 10 to 60% of itself, and typically moves a centre by 0.1 eV, or by 0.3 for an early metal's d and 0.7 for a metal's p."}, "notes": ["Our DFT code projects the states on free atoms' orbitals, made orthogonal by Löwdin's method, and our own script averages over energy, so counts and shares are approximate.", "A shell's centre is the mean energy of the middle 80% of its filled states, over all its element's atoms, and its marks are the means around their 10% and 90% points. Its count includes its share of the bonds, so a formally empty shell has one too.", "Energies are from the Fermi level, and states are counted down to −12 eV, or −17 for Zr 4d and Al 3p. A shell may have gaps between its marks, so its centre is a mean and needn't be a level. Weight in a distant band can pull a mark far out, and the centre too.", "Densities of states are of both spins, and are converged to about 5%, except beside narrow peaks and in dips. Those at the Fermi level are averaged over about 0.1 eV, so beside a steep edge they take in its tail.", "The rest of the states lies in shells that aren't named, such as most elements' outer s, or in no orbital, as between the atoms. Most metals' empty p shells aren't projected on, so their neighbours' counts and shares take in part of that weight."], "structure": {"cell": {"a": 4.788, "b": 12.207, "c": 4.031}, "sites": [["Zr", "4g", 0.2431, 0.1616, 0], ["Cu", "2b", 0, 0, 0.5], ["Cu", "4g", 0.248, 0.4357, 0], ["Cu", "4h", 0.2444, 0.3102, 0.5], ["Al", "2d", 0, 0.5, 0.5]], "relaxed_in": "r²SCAN", "starting_structure": "a calculated one from the Alexandria database"}, "values": {"filled_shells": {"Zr 4d": {"electrons_per_atom": 3.2, "centre_eV": -2.11, "lower_mark_eV": -5.0, "upper_mark_eV": -0.3}, "Cu 3d": {"electrons_per_atom": 9.7, "centre_eV": -3.4, "lower_mark_eV": -4.5, "upper_mark_eV": -2.3}, "Al 3p": {"electrons_per_atom": 2.8, "centre_eV": -3.45, "lower_mark_eV": -6.5, "upper_mark_eV": -0.5}}, "states_at_the_fermi_level_per_eV_per_atom": 0.5, "mean_states_per_eV_per_atom_in_ranges_from_the_fermi_level": {"−1.5 to 0 eV": 0.6, "−0.3 to 0 eV": 0.54, "0 to 0.3 eV": 0.4, "0 to 1.5 eV": 0.47}, "shares_at_the_fermi_level_percent": {"Zr 4d": 51, "Cu 3d": 16, "Al 3p": 11, "the rest": 21}, "states_at_the_fermi_level_per_eV_per_atom_of_its_element": {"Zr 4d": 1.02, "Cu 3d": 0.13, "Al 3p": 0.44}}, "ground_state": {"method": "r²SCAN", "program": "our DFT code", "energy_above_hull_meV_per_atom": 60, "magnetic_order": "none"}, "notes_on_the_results": {"notes": ["Within 1.5 eV of the Fermi level the density of states, per eV and atom and averaged over about 0.1 eV, is highest (0.73) at −0.50 eV. Within 1.5 eV of the Fermi level it is lowest (0.36) at +0.25 eV."]}, "run_times": {"this_property": ["Our DFT code, r²SCAN single point with density of states (16 atoms, 216 k-points, 1,344-point k-mesh for the density of states): 95 s on 16 vCPUs (Intel Xeon)."]}}